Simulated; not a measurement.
{"formula": "KLiThTe3", "space_group": "P2_1/m", "property": "Bader charges", "method": {"name": "r²SCAN+rVV10, with Bader's analysis of the density", "program": "our DFT code", "known_error": "In our tests on over 100 crystals, our DFT code's and VASP's mean charges of an element differed by 0.01 e in the median, and by about 0.3 e at most, in perchlorates, where our DFT code's match a calculation with all the electrons."}, "notes": ["Sites are numbered by element in the order of the structure's list, and are given only where an element's atoms differ by 0.05 e or more.", "A Bader charge is not an oxidation state: in a salt it's usually smaller, and in an alloy it also counts how the atoms share the space.", "Our own script averages the atoms' charges, and gives any maximum of the density on a bond between two like atoms of a non-metal or metalloid to those atoms.", "The values leave out spin–orbit coupling.", "The remaining notes are on the crystal's structure and ground state.", "The gap in r²SCAN+rVV10 is typically 20 to 30% too narrow, by our tests.", "With spin–orbit coupling a gap in r²SCAN+rVV10 is usually too narrow, so it needn't be nearer the real one than the gap without."], "structure": {"cell": {"a": 9.561, "b": 4.576, "c": 10.078, "beta": 104.34}, "sites": [["K", "2e", 0.1966, 0.25, 0.2493], ["Li", "2e", 0.0809, 0.25, 0.5902], ["Th", "2e", 0.68, 0.25, 0.1617], ["Te", "2e", 0.1105, 0.25, 0.8731], ["Te", "2e", 0.5495, 0.25, 0.8352], ["Te", "2e", 0.7841, 0.25, 0.4722]], "relaxed_in": "r²SCAN+rVV10", "starting_structure": "a calculated one from the Alexandria database"}, "values": {"mean_charges_e": {"K": 0.82, "Li": 0.87, "Th": 2.05, "Te": -1.25}, "charges_of_unlike_sites_e": {"Te1": -1.22, "Te2": -1.15, "Te3": -1.38}, "mean_basin_volumes_Å3": {"K": 23.0, "Li": 3.9, "Th": 24.1, "Te": 52.4}}, "ground_state": {"method": "r²SCAN+rVV10", "program": "our DFT code", "energy_above_hull_meV_per_atom": 15, "magnetic_order": "none"}, "notes_on_the_results": {"notes": ["The basins leave out 2% of the cell, where the density is under 0.001 electrons per bohr³."]}, "run_times": {"this_property": ["Our DFT code, r²SCAN+rVV10 single point with Bader charges (12 atoms, 80 k-points): 13 s on 16 vCPUs (Intel Xeon)."]}}